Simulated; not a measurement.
{"formula": "ZrCl3", "space_group": "P6_3/mcm", "property": "relaxed structure and ground state", "method": {"name": "BEEF-vdW", "program": "VASP 6.6.1", "in_general": "The crystal is relaxed with density functional theory in VASP, a plane-wave PAW code, using BEEF-vdW, a nonlocal van der Waals functional that was trained on molecules, solids and surfaces, with spin. DFT starts from a learned potential's guess (PET-MAD or PET-OMat) where that lies near the starting structure, and from the starting structure too where the guess goes far. A few collinear magnetic orders are tried wherever a moment survives, and the relaxation keeps the starting symmetry unless such an order lowers it. All this is at 0 K, for perfectly ordered crystals, without zero-point energy, spin–orbit coupling or a Hubbard U. VASP gives the energies, forces and stresses, and our own optimiser moves the atoms and the cell, with the stress corrected for the finite cutoff.", "caveats": ["This is the usual hexagonal ZrCl₃. We have no sound measured structure of a monoclinic one."]}, "structure": {"cell": {"a": 6.683, "c": 6.092}, "sites": [["Zr", "2b", 0, 0, 0], ["Cl", "6g", 0.309, 0, 0.25]], "relaxed_in": "BEEF-vdW", "starting_structure": "a calculated one from the Materials Project", "before_relaxation": {"space_group": "P6_3/mcm", "cell": {"a": 6.536, "c": 6.049}, "sites": [["Zr", "2b", 0, 0, 0], ["Cl", "6g", 0.3141, 0, 0.25]]}}, "values": {"volume_Å3_per_atom": 29.45, "density_g_per_cm3": 2.78, "formation_energy_eV_per_atom": -1.903, "band_gap_eV": 0.0, "magnetic_order": "none"}, "notes_on_the_results": {"notes": ["Relaxed ZrCl₃: space group P6_3/mcm, 8 atoms in the primitive cell, 29.45 Å³ per atom, 2.78 g/cm³", "Neighbours: Zr has 6 Cl at 2.57 Å and 2 Zr at 3.05 Å [ZrCl₆ octahedron]. Cl has 2 Zr at 2.57 Å (73° apart).", "The strongest bonds, judged by their lengths, form chains, and the shortest contact between those is Cl–Cl at 3.97 Å.", "Formation energy: −1.903 eV per atom, from hcp Zr (space group P6_3/mmc) and Cl₂ molecules.", "Magnetism: no moments. No lower state came from starting with parallel or opposed spins.", "Band gap (BEEF-vdW): none, as the valence and conduction bands overlap, by at least 0.03 eV. The density of states at the Fermi level, averaged over about 0.1 eV, is 0.29 per eV per atom."]}, "run_times": {"this_calculation": ["VASP, BEEF-vdW single point, 6 runs (8 atoms): from 26 s (3×3×3 k-mesh, spin-polarised, light settings) to 58 s (80 k-points, spin-polarised, light settings) on 16 vCPUs, summing to 4.0 min.", "VASP, BEEF-vdW single point, 4 runs (16 atoms, spin-polarised, light settings): from 53 s (48 k-points) to 2.2 min (40 k-points) on 32 vCPUs, summing to 6.8 min.", "The learned potential PET-OMat, finite-difference Hessian to precondition DFT's relaxation, 3 runs (8 atoms): 7 to 9 s each on 4 vCPUs (AMD EPYC), summing to 24 s.", "VASP, BEEF-vdW relaxation, 3 runs (8 atoms): from 2.5 min (5×5×5 k-mesh, 4 steps) to 3.1 min (252 k-points, 3 steps) on 16 vCPUs, summing to 8.7 min.", "VASP, BEEF-vdW single point with band energies (8 atoms, 5×5×5 k-mesh, bands at 227 k-points): 2.8 min on 16 vCPUs (AMD EPYC).", "Together these used 7.8 vCPU-hours."]}}